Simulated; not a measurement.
{"formula": "IrPd2In4", "space_group": "I4/mmm", "property": "Mössbauer parameters", "of": {"nucleus": "193Ir"}, "method": {"name": "r²SCAN", "program": "dft", "known_error": "These runs use's own PAW data, which differ from the ground state's."}, "notes": ["Spin–orbit coupling is left out, which can move the gradients at and beside Ir and In. In our tests it moved some heavy elements' by next to nothing, and Bi's in Bi₂Se₃ by over half."], "values": {"sites": {"Ir": {"isomer_shift_mm_per_s": -1.53, "quadrupole_splitting_mm_per_s": 0.16, "Vzz_1e21_V_per_m2": 1.01, "asymmetry": 0, "Vzz_axis": "along c"}}}, "structure": {"cell": {"a": 6.387, "c": 6.58}, "sites": [["Ir", "2a", 0, 0, 0], ["Pd", "4c", 0, 0.5, 0], ["In", "8f", 0.25, 0.25, 0.25]], "relaxed_in": "r²SCAN", "starting_structure": "a calculated one from the Alexandria database"}, "ground_state": {"method": "r²SCAN", "program": "dft", "energy_above_hull_meV_per_atom": 89, "magnetic_order": "none"}, "notes_on_the_results": {"notes": ["The parameters are for atoms at rest. Velocities are for the γ ray of 73 keV. The splitting has the sign of eQVzz, for the ground level's tabulated quadrupole moment Q of +751 mb (Stone, IAEA, INDC(NDS)-0833, 2021).", "By Löwdin's projections in the DFT code, Ir's d orbitals hold 8.29 electrons, and dxy + dx²−y² − (dxz + dyz)/2 − dz² is +0.06, with z along the axis of Vzz. These counts move charge from anions to cations, so they compare only between sites with like neighbours, and to about 0.03 electron. A positive imbalance makes Vzz more positive, but uneven p orbitals, which aren't counted, often outweigh it.", "The isomer shift is against Ir metal, from the density at the nucleus by a straight line that is fitted to the measured shifts of 7 sites. So few sites make the known error itself unsure, and five of them are complex ions, which we calculated in salts of our own choice."]}, "run_times": {"this_property": ["r²SCAN single point with electric field gradients (7 atoms, 2,916 k-points): 66 s on 4 vCPUs (Intel Xeon).", "r²SCAN single point with electric field gradients on a coarser k-mesh as a check (7 atoms, 1,372 k-points): 16 s on 4 vCPUs (Intel Xeon).", "r²SCAN single point (7 atoms, 9×9×9 k-mesh): 21 s on 4 vCPUs (Intel Xeon).", "Together these used 6.9 vCPU-minutes."]}}